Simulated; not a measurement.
{"formula": "Li3ReH8", "space_group": "I-42m", "property": "refractive index and optical absorption", "method": {"name": "r²SCAN by independent particles, moved to HSE06's gap, without excitons, local fields, phonons or spin–orbit coupling", "program": "dft", "known_error": "In our tests on 54 crystals with direct gaps over 1.2 eV, it missed the refractive index measured below the gap by 3% on average, while Abbe numbers were about a quarter too high, and absorption near the edge was often only half the measured."}, "notes": ["If p, d or f levels of Re form a band edge, spin–orbit coupling mixes them, which can brighten a weak or forbidden transition, though not one that parity forbids, and can shrink the spread between polarisations.", "The onsets share the error of HSE06's gap. In our tests on 150 semiconductors to which it gave 1 to 4 eV, HSE06 missed the measured gap by 0.3 eV on average, and was up to about 1 eV too narrow in ionic ones.", "Coordinates of k are in the reciprocal axes of the conventional cell.", "The remaining notes are on the crystal's structure and ground state.", "The crystal lies 19 meV per atom above another structure of this formula, one built by analogy with a form of Na₃ReH₈, in space group Cm.", "The gap in r²SCAN is typically 20 to 30% too narrow, by our tests."], "structure": {"cell": {"a": 4.965, "c": 7.432}, "sites": [["Li", "2a", 0, 0, 0], ["Li", "4d", 0, 0.5, 0.25], ["Re", "2b", 0, 0, 0.5], ["H", "8i", 0.1379, 0.1379, 0.3141], ["H", "8i", 0.2339, 0.2339, 0.5632]], "relaxed_in": "r²SCAN", "starting_structure": "a calculated one from the Alexandria database"}, "values": {"refractive_index_at_long_wavelengths": 2.01, "electronic_permittivity": 4.02, "refractive_index_at_589_nm": 2.05, "refractive_index_at_589_nm_by_polarisation": {"across c": 2.04, "along c": 2.07}, "birefringence_at_long_wavelengths": 0.035, "birefringence_at_589_nm": 0.035, "abbe_number": 32, "onset_of_direct_absorption_at_1_per_μm_eV": 4.7, "onset_above_band_gap_eV": 0.76, "onset_of_direct_absorption_at_10_per_μm_eV": 6.58, "direct_absorption_at_589_nm_per_μm": 0, "efficiency_of_an_ideal_solar_cell_0.5_μm_thick_by_direct_absorption_percent": 0.0}, "ground_state": {"method": "r²SCAN", "program": "dft", "energy_above_hull_meV_per_atom": 19, "magnetic_order": "none"}, "notes_on_the_results": {"notes": ["Every transition is moved up by 0.79 eV, which makes the least direct gap 3.94 eV, as in HSE06. That is also its band gap.", "The transition across r²SCAN's least direct gap, at the zone-boundary point k = (0.5, 0.5, 0.5), is forbidden or nearly so: its Kane energy 2|p|²/m is under 0.01 eV. No transition at that point up to 3.0 eV higher has a mean Kane energy of 1 eV.", "Direct absorption that is under 1 per μm, but can still matter in a thick piece, begins at the least direct gap of 3.94 eV.", "Some polarisation reaches 1 per μm at 4.65 eV, and at 4.81 eV all of them do, a spread of 0.16 eV. By axis, it is first reached at 4.65 eV across c and 4.81 eV along c.", "Up to 11 eV, the mean ε₂, smoothed by 0.1 eV, has peaks of 0.35 at 5.5 eV, 10 at 7.2 eV and 11 at 8.1 eV."]}, "run_times": {"this_property": ["HSE06 single point with band energies (12 atoms, 75 k-points, bands at 6 k-points): 5 s on 16 vCPUs (AMD EPYC).", "r²SCAN single point with independent-particle optics (12 atoms, 200 k-points, 100-point k-mesh for the optics, 47 bands, k·p interpolation between the k-points): 18 s on 4 vCPUs (Intel Xeon).", "r²SCAN single point with independent-particle optics (12 atoms, 200 k-points, 1 k-point for the optics, 22 empty bands): 7 s on 4 vCPUs (Intel Xeon).", "Together these used 3.0 vCPU-minutes."]}}